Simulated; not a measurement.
{"formula": "TaNiAu2", "space_group": "P4mm", "property": "relaxed structure and formation energy", "method": {"name": "r²SCAN", "program": "our DFT code", "known_error": "On alloys and other crystals with few anions or none in our tests, it missed measured formation enthalpies by 0.05 eV per atom and volumes by 1.5% on average. Its competing phases and elements may have used any of our builds. Put on one zero, their energies agreed within 0.13 meV per atom in nine of ten, but about one magnetic run in fifty ended in another state."}, "notes": ["A learned potential took the relaxation's first steps, and DFT finished it. No distortion of lower symmetry was looked for, except any that an order of spins or orbitals brings, so the crystal may be unstable against one.", "The values with spin–orbit coupling rest on a further run, with no atom moved. All the others leave it out. In our tests on six compounds, our DFT code and VASP differed by 0.01 eV per atom on average in the coupling's effect on the formation energy.", "The hull is built from a list of measured and predicted phases of these elements, in the same method. Most of those were relaxed by a learned potential and then loosely by DFT, which in a few left the potential's cell as it was.", "In our tests the cohesive energies of 22 transition metals missed by 0.4 eV per atom on average, and a compound carries its elements' errors in proportion.", "The states at the Fermi level are averaged over about 0.1 eV.", "A label such as Au1 counts that element's sites, in the structure's order.", "The formation energy is relative to bcc Ta, ferromagnetic fcc Ni and fcc Au.", "Our list of phases has no other structure of this formula, so none was compared."], "structure": {"cell": {"a": 2.876, "c": 7.606}, "sites": [["Ta", "1a", 0, 0, 0], ["Ni", "1b", 0.5, 0.5, 0.2163], ["Au", "1a", 0, 0, 0.4459], ["Au", "1b", 0.5, 0.5, 0.7297]], "relaxed_in": "r²SCAN", "before_relaxation": {"source": "a calculated one from the Alexandria database", "space_group": "P4mm", "cell": {"a": 2.865, "c": 7.897}, "sites": [["Ta", "1a", 0, 0, 0], ["Ni", "1b", 0.5, 0.5, 0.2162], ["Au", "1a", 0, 0, 0.4486], ["Au", "1b", 0.5, 0.5, 0.7324]]}}, "values": {"formation_energy_eV_per_atom": -0.074, "energy_above_hull_meV_per_atom": 90, "cohesive_energy_eV_per_atom": 4.94, "band_gap_eV": 0.0, "states_at_fermi_level_per_eV_per_atom": 0.61, "unenhanced_sommerfeld_coefficient_mJ_per_K2_per_mol_of_atoms": 1.45, "density_g_per_cm3": 16.72, "volume_Å3_per_atom": 15.73, "magnetic_order": "none", "formation_energy_with_spin_orbit_eV_per_atom": -0.087, "band_gap_with_spin_orbit_eV": 0.0, "states_at_fermi_level_with_spin_orbit_per_eV_per_atom": 0.63, "dimensions_of_bonding": 3, "is_polar": true, "nearest_neighbours_Å": {"Ta–Ni": 2.62, "Ni–Au": 2.68, "Au–Au": 2.88}, "neighbours": {"Ta": "4 Ni at 2.62 Å, 4 Ta at 2.88 Å and 4 Au at 2.89 Å [cuboctahedron]", "Ni": "4 Ta at 2.62 Å, 4 Au at 2.68 Å and 4 Ni at 2.88 Å [cuboctahedron]", "Au1": "4 Ni at 2.68 Å and 8 Au (4 at 2.88 and 4 at 2.97 Å)", "Au2": "8 Au (4 at 2.88 and 4 at 2.97 Å) and 4 Ta at 2.89 Å [cuboctahedron]"}, "lowest_mixture_of_other_formulas": [{"formula": "TaAu4", "space_group": "I4/mmm", "share_of_atoms": 0.583, "formation_energy_eV_per_atom": -0.062, "structure_is_from": "Alexandria"}, {"formula": "TaNi3", "space_group": "I4/mmm", "share_of_atoms": 0.333, "formation_energy_eV_per_atom": -0.341, "structure_is_from": "the Materials Project"}, {"formula": "Ta3Au2", "space_group": "I4/mmm", "share_of_atoms": 0.083, "formation_energy_eV_per_atom": -0.172, "structure_is_by_analogy": true}], "energy_above_that_mixture_meV_per_atom": 90}, "notes_on_the_results": {"notes": ["No lower state came from starting with parallel or opposed spins. The first, coarse run had moments, which died in the relaxation."]}, "run_times": {"relaxation_and_ground_state": ["The learned potential PET-OMat, first guess at the structure, which DFT may not use (4 atoms): 7 s on 4 vCPUs (AMD EPYC).", "Our DFT code, r²SCAN single point, 10 runs: from 5 s (4 atoms, 128 k-points, spin-polarised) to 29 s (8 atoms, 288 k-points, spin-polarised, light settings) on 4 vCPUs, summing to 2.2 min.", "Our DFT code, r²SCAN relaxation, 2 runs (4 atoms, 588 k-points, spin-polarised, 6 steps): 22 to 29 s each on 4 vCPUs.", "Our DFT code, r²SCAN relaxation (4 atoms, 3,380 k-points, 7 steps): 21 s on 16 vCPUs (AMD EPYC).", "Our DFT code, r²SCAN single point with band energies (4 atoms, 726 k-points, bands at 288 k-points): 13 s on 4 vCPUs (AMD EPYC).", "Our DFT code, r²SCAN single point with density of states (4 atoms, 2,250 k-points): 19 s on 4 vCPUs (AMD EPYC).", "Our DFT code, r²SCAN+SOC single point with density of states (4 atoms, 2,250 k-points): 29 s on 16 vCPUs (AMD EPYC).", "Together these used 28 vCPU-minutes."]}}